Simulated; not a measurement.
{"formula": "Mn5SiB2", "space_group": "I4/mcm", "property": "a calculation that gave no result", "of": {"calculation": "a slab", "settings": {"faces": 3, "most_electrons": 2100, "hybrid_electrons": 1200, "states": true, "thickness": 12, "hybrid": false}, "face": "(1 1 0)", "cut": "2 of 2"}, "method": {"name": "a slab, for the crystal as relaxed in r²SCAN", "program": "dft"}, "notes": ["The remaining notes are on the crystal's structure and ground state.", "r²SCAN can give a metal moments that are too large, or that the real one lacks, and can choose the wrong order."], "structure": {"cell": {"a": 5.584, "c": 10.397}, "sites": [["Mn", "4c", 0, 0, 0], ["Mn", "16l", 0.1698, 0.6698, 0.1364], ["Si", "4a", 0, 0, 0.25], ["B", "8h", 0.3816, 0.8816, 0]], "relaxed_in": "r²SCAN", "starting_structure": "a calculated one from the Materials Project"}, "ground_state": {"method": "r²SCAN", "program": "dft", "energy_above_hull_meV_per_atom": 28, "magnetic_order": "ferromagnetic"}, "notes_on_the_results": {"notes": ["The slab of (1 1 0) gave no values. A run needed more time or memory than it was given."]}, "run_times": {"this_calculation": ["The learned potential PET-OMat, first guess at the structure, which DFT may not use (16 atoms): 8 s on 4 vCPUs (Intel Xeon).", "The learned potential PET-OMat, screening and relaxations of candidate slabs, 3 runs (at most 96 atoms): from 1.8 min (1 face) to 4.3 min (13 faces) on 16 vCPUs (AMD EPYC), summing to 8.1 min.", "r²SCAN relaxation in a fixed cell, 3 runs (spin-polarised, cell with vacuum): from 2.8 min (32 atoms, 49 k-points, 5 steps) to 16 min (48 atoms, 36 k-points, 6 steps) on 16 vCPUs (AMD EPYC), summing to 22 min.", "r²SCAN relaxation in a fixed cell (48 atoms, 42 k-points, spin-polarised, cell with vacuum, 8 steps): 3.6 h on 32 vCPUs (Intel Xeon).", "r²SCAN single point, 7 runs (spin-polarised): from 79 s (32 atoms, 100 k-points, cell with vacuum) to 39 min (48 atoms, 90 k-points, cell with vacuum) on 16 vCPUs (AMD EPYC), summing to 72 min.", "r²SCAN relaxation in a fixed cell, with its SCF unconverged, 5 runs (spin-polarised, cell with vacuum): from 50 min (48 atoms, 42 k-points, 2 steps) to 8.6 h (96 atoms, 24 k-points) on 16 vCPUs (AMD EPYC), summing to 23 h.", "r²SCAN relaxation in a fixed cell, out of memory, 2 runs (96 atoms, spin-polarised, cell with vacuum): 8 s (24 k-points) and 8 s (18 k-points) on 32 vCPUs (AMD EPYC).", "r²SCAN relaxation in a fixed cell, unfinished (96 atoms, 28 k-points, spin-polarised, cell with vacuum): 6.4 h on 16 vCPUs (AMD EPYC).", "Together these used 613 vCPU-hours."]}}